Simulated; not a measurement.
{"subject": "A step of wet etching: the Si–N bond of Si(NHSiH₃)₂F–NHSiH₃, attacked in water by water, helped by H₂SO₄, with 3 further water molecules", "context": "The cluster is a free molecule that stands for one site of silicon nitride, with no lattice to hold it. The etchant is met in hot sulfuric acid. Clusters and etchants are crossed systematically, so this needn't be a workable etch, and one step's rate isn't a film's etch rate.", "cluster_smiles": "F[Si:1](N[SiH3])(N[SiH3])[NH:2][SiH3]", "etchant_smiles": "[OH2:3].OS(O)(=O)=O", "numbered_atoms": "1 is the centre, 2 leaves it, and 3 or an atom like it attacks. Protons on N, O, S and halogens are free to move, so the names are of the starting forms.", "total_charge": 0, "method": {"search": "A learned potential (OrbMol-v2), with a correction for the solvent that we fitted to DFT, searched at random for the complexes, intermediates and saddles, with protons passing directly or by way of the other molecules. It kept only paths on which the named etchant breaks the named bond, though a water may bind the centre too, and which leave the cluster's other bonds whole. So an attack by another of the molecules, on another bond or on a capping group may be faster. Most of that search ran on a quicker network that we taught to copy the potential, which then refined the lowest. All structures are closed shells, so no path by way of radicals, or of the solid's own electrons and holes, was searched.", "structures_and_vibrations": "B3LYP-D4 in PySCF, in a C-PCM continuum of water with SMD's radii (but at least 2 Å for metals), then converged the lowest candidates, followed each saddle downhill to both its ends by relaxations in short steps, and gave the vibrations, by differences of its forces. Its basis is def2-SVP on H to F, and def2-TZVP on heavier atoms without the main groups' f functions, with diffuse functions on N, chalcogens and halogens. Every structure, vibration and energy here is from DFT or beyond. ", "energies": "Final energies are single points by PySCF, in the def2-TZVPD basis with density fitting, in SMD's continuum of water at 25 °C, with SMD18's radii for Br and I and at least 2 Å for each metal. Elements past Kr have def2's scalar-relativistic core potentials, and there is no other relativity, no spin–orbit coupling and no counterpoise correction. The second continuum is C-PCM, with 1.2 times the van der Waals radii (1.32 Å for H, and at least 2.4 Å for metals) and no surface tensions. The values in a vacuum are on the same structures. There most ions with two or more negative charges don't bind their last electrons, which only the basis holds in. CCSD(T) is a composite estimate of its basis limit in a vacuum, with ωB97M-V's solvation energy added: Hartree–Fock in quadruple zeta, MP2's correlation extrapolated from triple and quadruple zeta (both by PySCF), and Psi4's DLPNO-CCSD(T) less its local MP2 in triple zeta, with its normal cut-offs, but for a tight one on pairs and looser ones on triples. The bases are jun-cc-pV(n+d)Z for H, B to F and Al to Cl, cc-pwCVnZ for the d block, and aug-cc-pwCVnZ less its highest diffuse shell for the heavier p block, with core potentials from Cu on. The d block's outer cores and the heavier p block's d shells are correlated, and other cores are frozen. On 14 small reactions of ours, the local approximation was 0.014 eV (0.6% of their mean size) from canonical CCSD(T) on average, and at most 0.04 eV (3%), and bound every complex a little too weakly.", "charges_and_bond_orders": "Charges, Wiberg's bond orders (both in intrinsic atomic orbitals) and frontier levels are ωB97M-V's in SMD. Atoms are numbered by their lines in that point's own structure, and angles are in degrees.", "free_energies": "A free energy adds to each method's energy the zero-point and thermal terms of a rigid rotor and harmonic oscillator, with Grimme's free-rotor entropy for soft modes, at 1 mol/L. Each state is the lowest arrangement that was found for it, with no symmetry number or entropy of conformers, so values are for one bond. Changes of conformer and of hydrogen bonds, the moves of protons away from an intermediate's centre or within the reactants' and products' complexes, and a metal's uptake of water are all taken to be fast.", "barriers_and_rates": "The barrier is the largest rise in free energy along the path, from the separate reactants, their complex, or any intermediate that is reached before that rise's top. B3LYP-D4, with estimated thermal terms, judges which minima off the path are so reached. But where such a minimum seemed deep enough to raise the barrier, and its way in lay within about 30 kJ/mol of that top, ωB97M-V at 25 °C settles it for all methods. Every method's barrier is along the path that is lowest by ωB97M-V, which needn't be its own lowest. Rates are Eyring's, with no tunnelling or recrossing. The continuum is that of pure water at 25 °C at every temperature, which is a rough stand-in for a hot or concentrated bath, and its own entropy is counted in the energy. Bringing molecules together costs a gas's entropy here, so a barrier from the separate reactants probably grows too fast with temperature, by roughly 15 kJ/mol in 100 K, and these rates give no reliable activation energy. One sort of minimum off the path doesn't count towards the barrier: one with another of the molecules on its centre, if breaking the named bond from there was found to be clearly easier than returning to the path."}, "known_errors": "These calculations missed their check against measurements, in every method. On 31 measured rates of molecules in water, ωB97M-V's barriers are 13 kJ/mol (17%) off on average, which is over a hundredfold in rate. It orders 49 of 53 clearly different pairs of molecules' rates rightly, but its differences are about as far off as the measured ones are large. Against 19 etch rates of Si, Ge and their compounds, each taken as one site's barrier, it's 27 kJ/mol (30%) off, and orders only 16 of 21 clear pairs rightly, so it doesn't predict selectivities. Its 22 activation energies are 30 kJ/mol (51%) too low on average. No molecule tested an oxidation, fluoride's attack on Si, or any bond of Si or Ge but Si–O, and nothing tested HfO₂, ZrO₂, a low-k film or any III–V compound but AlN. For Si–N bonds, ωB97M-V's barriers are 38 kJ/mol (40%) too low on average against six etch rates of silicon nitride, and they wrongly make it faster than silica in dilute HF. Water's own path also runs in such a bath, so a barrier above water's doesn't mean that this etchant slows the step. In our own tests, three new searches in place of the one, with an earlier and less thorough way of following them up, moved 102 barriers by 4 kJ/mol (6%) on average, 13 of them by over 10, and by at most 26. Converging and vibrating the structures again in a triple-zeta basis on every atom moved 21 smaller cases' barriers by 1.2 kJ/mol (1.4%) on average, and by at most 4. The forces leave out the grid's response. Adding it, on a finer grid, moved 34 structures' free energies by 0.3 kJ/mol on average (0.4% of a typical barrier), and by at most 3.", "separate_reactants": {"about": "The zero of every level is the cluster alone at 1 mol/L, and the etchant together with its waters at 1 mol/L, each in the continuum. That leaves out the coming together of HSO₄⁻ and H₃O⁺ from a dilute bath, whose free energy is +13 kJ/mol by ωB97M-V at 1 mol/L, from three waters round each.", "cluster": {"centre": "Si2", "centre's_charge": 1.86, "centre's_neighbours": [{"atoms": "Si2–N7", "group": "NH(Si), which leaves", "length_ang": 1.703, "bond_order": 0.79, "hydrogen_bonds_accepted": 0}, {"atoms": "Si2–F1", "group": "F", "length_ang": 1.627, "bond_order": 0.61, "charge": -0.59, "hydrogen_bonds_accepted": 0, "angle_from_the_leaving_atom": 109}, {"atoms": "Si2–N3", "group": "NH(Si)", "length_ang": 1.703, "bond_order": 0.79, "hydrogen_bonds_accepted": 0, "angle_from_the_leaving_atom": 111}, {"atoms": "Si2–N5", "group": "NH(Si)", "length_ang": 1.704, "bond_order": 0.79, "hydrogen_bonds_accepted": 0, "angle_from_the_leaving_atom": 110}], "highest_filled_eV": -10.02, "lowest_empty_eV": 0.86}, "etchant_with_its_waters": {"molecules": "HSO₄⁻ + H₃O⁺ + 3 H₂O", "highest_filled_eV": -10.392}}, "mechanism": "associative: the centre takes a new group, and the bond breaks afterwards", "lowest_path_found": [{"point": "the reactants' complex", "molecules": "Si₄H₁₃N₃F⁺ + SO₄²⁻ + H₃O⁺ + 3 H₂O", "free_energy_at_25_C_kJ_per_mol": {"ωB97M-V": 32.8, "PBE0-D3(BJ)": 22.5, "r²SCAN-D4": 24.6, "LC-ωPBE-D3(BJ)": 26.7, "ωB97M-V in C-PCM": 32.9}, "energy_without_thermal_terms_by_ωB97M-V_kJ_per_mol": -28.7, "centre": "Si2", "centre's_charge": 1.86, "centre's_neighbours": [{"atoms": "Si2–N7", "group": "NH(Si), which leaves", "length_ang": 1.675, "bond_order": 0.88, "hydrogen_bonds_accepted": 0}, {"atoms": "Si2–F1", "group": "F", "length_ang": 1.613, "bond_order": 0.63, "charge": -0.57, "hydrogen_bonds_accepted": 0, "angle_from_the_leaving_atom": 115}, {"atoms": "Si2–N3", "group": "NH₂(Si)", "length_ang": 1.806, "bond_order": 0.59, "charge": -0.99, "hydrogen_bonds_accepted": 0, "angle_from_the_leaving_atom": 107}, {"atoms": "Si2–N5", "group": "NH(Si)", "length_ang": 1.687, "bond_order": 0.83, "charge": -1.19, "hydrogen_bonds_accepted": 0, "angle_from_the_leaving_atom": 115}]}, {"point": "held point 1", "what": "No clearly lower saddle was found for this part, in which Si2–O12 forms. So B3LYP-D4 held that bond at a series of lengths, and relaxed each structure from its neighbour, starting from an arrangement that the learned potential had searched for. This is that scan's highest point.", "scan's_lengths_ang": [1.86, 2.01, 2.17, 2.33, 2.5, 2.66, 2.82], "scan's_B3LYP-D4_energies_above_a_minimum_with_the_bond_whole_kJ_per_mol": [14.0, 16.3, 20.8, 24.1, 25.8, 27.1, 28.5], "free_energy_at_25_C_kJ_per_mol": {"ωB97M-V": 33.6, "PBE0-D3(BJ)": 30.6, "r²SCAN-D4": 28.9, "LC-ωPBE-D3(BJ)": 29.1, "ωB97M-V in C-PCM": 35.7}, "energy_without_thermal_terms_by_ωB97M-V_kJ_per_mol": -31.0, "centre": "Si2", "centre's_charge": 1.87, "centre's_neighbours": [{"atoms": "Si2–N7", "group": "NH₂(Si), which leaves", "length_ang": 1.82, "bond_order": 0.57, "charge": -0.97, "hydrogen_bonds_accepted": 0}, {"atoms": "Si2–F1", "group": "F", "length_ang": 1.622, "bond_order": 0.61, "charge": -0.58, "hydrogen_bonds_accepted": 0, "angle_from_the_leaving_atom": 98}, {"atoms": "Si2–N3", "group": "NH(Si)", "length_ang": 1.684, "bond_order": 0.83, "charge": -1.19, "hydrogen_bonds_accepted": 0, "angle_from_the_leaving_atom": 110}, {"atoms": "Si2–N5", "group": "NH(Si)", "length_ang": 1.682, "bond_order": 0.86, "charge": -1.18, "hydrogen_bonds_accepted": 0, "angle_from_the_leaving_atom": 113}, {"atoms": "Si2–O12", "group": "O(S)", "length_ang": 2.823, "bond_order": 0.06, "charge": -1.0, "hydrogen_bonds_accepted": 1, "angle_from_the_leaving_atom": 77}]}, {"point": "intermediate 1", "what": "an adduct", "molecules": "Si₄H₁₃N₃SO₄F⁻ + H₃O⁺ + 3 H₂O", "free_energy_at_25_C_kJ_per_mol": {"ωB97M-V": 4.2, "PBE0-D3(BJ)": 6.8, "r²SCAN-D4": 6.3, "LC-ωPBE-D3(BJ)": -0.5, "ωB97M-V in C-PCM": 7.6}, "energy_without_thermal_terms_by_ωB97M-V_kJ_per_mol": -70.1, "centre": "Si2", "centre's_charge": 1.78, "centre's_neighbours": [{"atoms": "Si2–N7", "group": "NH₂(Si), which leaves", "length_ang": 1.874, "bond_order": 0.51, "charge": -0.94, "hydrogen_bonds_accepted": 0}, {"atoms": "Si2–F1", "group": "F", "length_ang": 1.711, "bond_order": 0.48, "charge": -0.64, "hydrogen_bonds_accepted": 0, "angle_from_the_leaving_atom": 88}, {"atoms": "Si2–N3", "group": "NH(Si)", "length_ang": 1.715, "bond_order": 0.81, "charge": -1.17, "hydrogen_bonds_accepted": 0, "angle_from_the_leaving_atom": 117}, {"atoms": "Si2–N5", "group": "NH(Si)", "length_ang": 1.719, "bond_order": 0.79, "charge": -1.17, "hydrogen_bonds_accepted": 0, "angle_from_the_leaving_atom": 113}, {"atoms": "Si2–O12", "group": "O(S)", "length_ang": 1.849, "bond_order": 0.45, "charge": -0.95, "hydrogen_bonds_accepted": 0, "angle_from_the_leaving_atom": 87}]}, {"point": "saddle 1", "what": "Between the two ends of its descents, H18 moves from O16 to N3.", "unstable_mode_per_cm": "930i", "that_mode_mostly_changes": ["N3–H18", "O16–H18"], "free_energy_at_25_C_kJ_per_mol": {"ωB97M-V": 19.3, "PBE0-D3(BJ)": 15.5, "r²SCAN-D4": 14.0, "LC-ωPBE-D3(BJ)": 9.7, "ωB97M-V in C-PCM": 19.0}, "energy_without_thermal_terms_by_ωB97M-V_kJ_per_mol": -42.3, "centre": "Si2", "centre's_charge": 1.79, "centre's_neighbours": [{"atoms": "Si2–N7", "group": "NH₂(Si), which leaves", "length_ang": 1.854, "bond_order": 0.55, "charge": -0.95, "hydrogen_bonds_accepted": 0}, {"atoms": "Si2–F1", "group": "F", "length_ang": 1.704, "bond_order": 0.49, "charge": -0.63, "hydrogen_bonds_accepted": 0, "angle_from_the_leaving_atom": 89}, {"atoms": "Si2–N3", "group": "NH(Si)", "length_ang": 1.788, "bond_order": 0.66, "charge": -1.07, "hydrogen_bonds_accepted": 1, "angle_from_the_leaving_atom": 114}, {"atoms": "Si2–N5", "group": "NH(Si)", "length_ang": 1.709, "bond_order": 0.83, "charge": -1.16, "hydrogen_bonds_accepted": 0, "angle_from_the_leaving_atom": 119}, {"atoms": "Si2–O12", "group": "O(S)", "length_ang": 1.811, "bond_order": 0.48, "charge": -0.95, "hydrogen_bonds_accepted": 0, "angle_from_the_leaving_atom": 89}], "other_changing_bonds": [{"atoms": "N3–H18", "length_ang": 1.338, "bond_order": 0.38}, {"atoms": "O16–H18", "length_ang": 1.189, "bond_order": 0.45}]}, {"point": "intermediate 2", "what": "an adduct", "molecules": "Si₄H₁₄N₃SO₄F + 4 H₂O", "free_energy_at_25_C_kJ_per_mol": {"ωB97M-V": 9.4, "PBE0-D3(BJ)": 11.9, "r²SCAN-D4": 13.6}, "energy_without_thermal_terms_by_ωB97M-V_kJ_per_mol": -66.8, "centre": "Si2", "centre's_charge": 1.8, "centre's_neighbours": [{"atoms": "Si2–N7", "group": "NH₂(Si), which leaves", "length_ang": 1.844, "bond_order": 0.57, "charge": -0.94, "hydrogen_bonds_accepted": 0}, {"atoms": "Si2–F1", "group": "F", "length_ang": 1.693, "bond_order": 0.5, "charge": -0.63, "hydrogen_bonds_accepted": 0, "angle_from_the_leaving_atom": 89}, {"atoms": "Si2–N3", "group": "NH₂(Si)", "length_ang": 1.846, "bond_order": 0.58, "charge": -0.95, "hydrogen_bonds_accepted": 0, "angle_from_the_leaving_atom": 113}, {"atoms": "Si2–N5", "group": "NH(Si)", "length_ang": 1.701, "bond_order": 0.85, "charge": -1.16, "hydrogen_bonds_accepted": 0, "angle_from_the_leaving_atom": 121}, {"atoms": "Si2–O12", "group": "O(S)", "length_ang": 1.788, "bond_order": 0.51, "charge": -0.95, "hydrogen_bonds_accepted": 0, "angle_from_the_leaving_atom": 90}]}, {"point": "saddle 2", "what": "Between the two ends of its descents, Si2–O15 forms.", "unstable_mode_per_cm": "81i", "that_mode_mostly_changes": ["Si2–O15"], "free_energy_at_25_C_kJ_per_mol": {"ωB97M-V": 29.3, "PBE0-D3(BJ)": 38.3, "r²SCAN-D4": 36.0, "LC-ωPBE-D3(BJ)": 26.3, "ωB97M-V in C-PCM": 33.0}, "energy_without_thermal_terms_by_ωB97M-V_kJ_per_mol": -49.5, "centre": "Si2", "centre's_charge": 1.81, "centre's_neighbours": [{"atoms": "Si2–N7", "group": "NH₂(Si), which leaves", "length_ang": 1.883, "bond_order": 0.54, "charge": -0.93, "hydrogen_bonds_accepted": 0}, {"atoms": "Si2–F1", "group": "F", "length_ang": 1.689, "bond_order": 0.51, "charge": -0.59, "hydrogen_bonds_accepted": 1, "angle_from_the_leaving_atom": 86}, {"atoms": "Si2–N3", "group": "NH(Si)", "length_ang": 1.701, "bond_order": 0.8, "charge": -1.18, "hydrogen_bonds_accepted": 0, "angle_from_the_leaving_atom": 111}, {"atoms": "Si2–N5", "group": "NH₂(Si)", "length_ang": 1.879, "bond_order": 0.55, "charge": -0.92, "hydrogen_bonds_accepted": 0, "angle_from_the_leaving_atom": 140}, {"atoms": "Si2–O10", "group": "O(S)", "length_ang": 1.748, "bond_order": 0.56, "charge": -0.95, "hydrogen_bonds_accepted": 0, "angle_from_the_leaving_atom": 88}, {"atoms": "Si2–O15", "group": "OH₂", "length_ang": 2.999, "bond_order": 0.05, "charge": -0.81, "hydrogen_bonds_accepted": 1, "angle_from_the_leaving_atom": 64}]}, {"point": "intermediate 3", "what": "an adduct", "molecules": "Si₄H₁₆N₃SO₅F + 3 H₂O", "free_energy_at_25_C_kJ_per_mol": {"ωB97M-V": -7.0, "PBE0-D3(BJ)": 2.5, "r²SCAN-D4": -1.8, "LC-ωPBE-D3(BJ)": -13.0, "ωB97M-V in C-PCM": -0.9}, "energy_without_thermal_terms_by_ωB97M-V_kJ_per_mol": -97.1, "note": "It's the same molecule as intermediate 8, but for its conformer and any protons away from the centre, with a like group named as the one that leaves. So no saddle need be crossed between them.", "centre": "Si2", "centre's_charge": 1.77, "centre's_neighbours": [{"atoms": "Si2–N7", "group": "NH₂(Si), which leaves", "length_ang": 1.962, "bond_order": 0.46, "charge": -0.91, "hydrogen_bonds_accepted": 0}, {"atoms": "Si2–F1", "group": "F", "length_ang": 1.69, "bond_order": 0.5, "charge": -0.6, "hydrogen_bonds_accepted": 1, "angle_from_the_leaving_atom": 90}, {"atoms": "Si2–N3", "group": "NH(Si)", "length_ang": 1.763, "bond_order": 0.68, "charge": -1.19, "hydrogen_bonds_accepted": 0, "angle_from_the_leaving_atom": 94}, {"atoms": "Si2–N5", "group": "NH₂(Si)", "length_ang": 1.942, "bond_order": 0.48, "charge": -0.92, "hydrogen_bonds_accepted": 0, "angle_from_the_leaving_atom": 172}, {"atoms": "Si2–O10", "group": "O(S)", "length_ang": 1.779, "bond_order": 0.52, "charge": -0.94, "hydrogen_bonds_accepted": 0, "angle_from_the_leaving_atom": 88}, {"atoms": "Si2–O15", "group": "OH₂", "length_ang": 1.887, "bond_order": 0.43, "charge": -0.7, "hydrogen_bonds_accepted": 0, "angle_from_the_leaving_atom": 83}]}, {"point": "saddle 3", "what": "Between the two ends of its descents, H36 moves from O16 to O9 and H38 moves from O17 to O16.", "unstable_mode_per_cm": "413i", "that_mode_mostly_changes": ["O16–H36", "O9–H36"], "free_energy_at_25_C_kJ_per_mol": {"ωB97M-V": 24.2, "PBE0-D3(BJ)": 29.7, "r²SCAN-D4": 22.0, "LC-ωPBE-D3(BJ)": 14.9, "ωB97M-V in C-PCM": 47.4}, "energy_without_thermal_terms_by_ωB97M-V_kJ_per_mol": -62.4, "centre": "Si2", "centre's_charge": 1.76, "centre's_neighbours": [{"atoms": "Si2–N7", "group": "NH₂(Si), which leaves", "length_ang": 1.989, "bond_order": 0.45, "charge": -0.92, "hydrogen_bonds_accepted": 0}, {"atoms": "Si2–F1", "group": "F", "length_ang": 1.708, "bond_order": 0.49, "charge": -0.62, "hydrogen_bonds_accepted": 0, "angle_from_the_leaving_atom": 86}, {"atoms": "Si2–N3", "group": "NH₂(Si)", "length_ang": 1.966, "bond_order": 0.45, "charge": -0.92, "hydrogen_bonds_accepted": 0, "angle_from_the_leaving_atom": 89}, {"atoms": "Si2–N5", "group": "NH(Si)", "length_ang": 1.787, "bond_order": 0.65, "charge": -1.17, "hydrogen_bonds_accepted": 0, "angle_from_the_leaving_atom": 175}, {"atoms": "Si2–O12", "group": "O(S)", "length_ang": 1.842, "bond_order": 0.47, "charge": -0.94, "hydrogen_bonds_accepted": 0, "angle_from_the_leaving_atom": 85}, {"atoms": "Si2–O17", "group": "OH", "length_ang": 1.75, "bond_order": 0.57, "charge": -0.88, "hydrogen_bonds_accepted": 1, "angle_from_the_leaving_atom": 88}], "other_changing_bonds": [{"atoms": "O9–H36", "length_ang": 1.159, "bond_order": 0.47}, {"atoms": "O16–H36", "length_ang": 1.269, "bond_order": 0.37}]}, {"point": "intermediate 4", "what": "an adduct", "molecules": "Si₄H₁₅N₃SO₅F⁻ + H₃O⁺ + 2 H₂O", "energy_without_thermal_terms_by_ωB97M-V_kJ_per_mol": -80.0, "note": "It's the same molecule as intermediate 5, but for its conformer and any protons away from the centre, with a like group named as the one that leaves. So no saddle need be crossed between them.", "centre": "Si2", "centre's_charge": 1.78, "centre's_neighbours": [{"atoms": "Si2–N7", "group": "NH₂(Si), which leaves", "length_ang": 2.0, "bond_order": 0.41, "charge": -0.92, "hydrogen_bonds_accepted": 0}, {"atoms": "Si2–F1", "group": "F", "length_ang": 1.705, "bond_order": 0.51, "charge": -0.64, "hydrogen_bonds_accepted": 0, "angle_from_the_leaving_atom": 85}, {"atoms": "Si2–N3", "group": "NH(Si)", "length_ang": 1.781, "bond_order": 0.64, "charge": -1.18, "hydrogen_bonds_accepted": 0, "angle_from_the_leaving_atom": 94}, {"atoms": "Si2–N5", "group": "NH₂(Si)", "length_ang": 1.972, "bond_order": 0.44, "charge": -0.93, "hydrogen_bonds_accepted": 0, "angle_from_the_leaving_atom": 170}, {"atoms": "Si2–O10", "group": "O(S)", "length_ang": 1.854, "bond_order": 0.45, "charge": -0.93, "hydrogen_bonds_accepted": 0, "angle_from_the_leaving_atom": 86}, {"atoms": "Si2–O15", "group": "OH", "length_ang": 1.717, "bond_order": 0.62, "charge": -0.94, "hydrogen_bonds_accepted": 0, "angle_from_the_leaving_atom": 92}]}, {"point": "intermediate 5", "what": "an adduct", "molecules": "Si₄H₁₅N₃SO₅F⁻ + H₃O⁺ + 2 H₂O", "free_energy_at_25_C_kJ_per_mol": {"ωB97M-V": -1.0, "PBE0-D3(BJ)": 5.5, "r²SCAN-D4": -2.5, "LC-ωPBE-D3(BJ)": -6.6, "ωB97M-V in C-PCM": -5.4}, "energy_without_thermal_terms_by_ωB97M-V_kJ_per_mol": -80.5, "note": "It's the same molecule as intermediate 4, but for its conformer and any protons away from the centre, with a like group named as the one that leaves. So no saddle need be crossed between them.", "centre": "Si2", "centre's_charge": 1.77, "centre's_neighbours": [{"atoms": "Si2–N7", "group": "NH(Si), which leaves", "length_ang": 1.776, "bond_order": 0.67, "charge": -1.19, "hydrogen_bonds_accepted": 0}, {"atoms": "Si2–F1", "group": "F", "length_ang": 1.711, "bond_order": 0.48, "charge": -0.62, "hydrogen_bonds_accepted": 0, "angle_from_the_leaving_atom": 92}, {"atoms": "Si2–N3", "group": "NH₂(Si)", "length_ang": 1.967, "bond_order": 0.45, "charge": -0.92, "hydrogen_bonds_accepted": 0, "angle_from_the_leaving_atom": 93}, {"atoms": "Si2–N5", "group": "NH₂(Si)", "length_ang": 1.982, "bond_order": 0.44, "charge": -0.91, "hydrogen_bonds_accepted": 0, "angle_from_the_leaving_atom": 92}, {"atoms": "Si2–O10", "group": "O(S)", "length_ang": 1.802, "bond_order": 0.5, "charge": -0.95, "hydrogen_bonds_accepted": 0, "angle_from_the_leaving_atom": 91}, {"atoms": "Si2–O17", "group": "OH", "length_ang": 1.776, "bond_order": 0.54, "charge": -0.83, "hydrogen_bonds_accepted": 1, "angle_from_the_leaving_atom": 180}], "imaginary_modes_counted_as_real_per_cm": ["11i"]}, {"point": "saddle 4", "what": "Between the two ends of its descents, Si2–O10 breaks.", "unstable_mode_per_cm": "50i", "that_mode_mostly_changes": ["Si2–O10"], "free_energy_at_25_C_kJ_per_mol": {"ωB97M-V": 24.7, "PBE0-D3(BJ)": 30.3, "r²SCAN-D4": 22.5, "LC-ωPBE-D3(BJ)": 20.8, "ωB97M-V in C-PCM": 32.0}, "energy_without_thermal_terms_by_ωB97M-V_kJ_per_mol": -59.8, "centre": "Si2", "centre's_charge": 1.79, "centre's_neighbours": [{"atoms": "Si2–N7", "group": "NH(Si), which leaves", "length_ang": 1.743, "bond_order": 0.7, "hydrogen_bonds_accepted": 0}, {"atoms": "Si2–F1", "group": "F", "length_ang": 1.673, "bond_order": 0.53, "charge": -0.6, "hydrogen_bonds_accepted": 0, "angle_from_the_leaving_atom": 98}, {"atoms": "Si2–N3", "group": "NH₂(Si)", "length_ang": 1.919, "bond_order": 0.5, "charge": -0.93, "hydrogen_bonds_accepted": 0, "angle_from_the_leaving_atom": 99}, {"atoms": "Si2–N5", "group": "NH₂(Si)", "length_ang": 1.922, "bond_order": 0.49, "charge": -0.91, "hydrogen_bonds_accepted": 0, "angle_from_the_leaving_atom": 98}, {"atoms": "Si2–O10", "group": "O(S)", "length_ang": 2.377, "bond_order": 0.2, "charge": -0.98, "hydrogen_bonds_accepted": 1, "angle_from_the_leaving_atom": 176}, {"atoms": "Si2–O17", "group": "OH", "length_ang": 1.716, "bond_order": 0.62, "charge": -0.85, "hydrogen_bonds_accepted": 1, "angle_from_the_leaving_atom": 100}]}, {"point": "intermediate 6", "what": "an adduct", "molecules": "Si₄H₁₅N₃OF⁺ + HSO₄⁻ + 3 H₂O", "energy_without_thermal_terms_by_ωB97M-V_kJ_per_mol": -75.5, "note": "It's the same molecule as intermediate 7, but for its conformer and any protons away from the centre, with a like group named as the one that leaves. So no saddle need be crossed between them.", "centre": "Si2", "centre's_charge": 1.83, "centre's_neighbours": [{"atoms": "Si2–N7", "group": "NH(Si), which leaves", "length_ang": 1.719, "bond_order": 0.75, "hydrogen_bonds_accepted": 0}, {"atoms": "Si2–F1", "group": "F", "length_ang": 1.644, "bond_order": 0.58, "charge": -0.58, "hydrogen_bonds_accepted": 0, "angle_from_the_leaving_atom": 114}, {"atoms": "Si2–N3", "group": "NH₂(Si)", "length_ang": 1.974, "bond_order": 0.46, "charge": -0.93, "hydrogen_bonds_accepted": 0, "angle_from_the_leaving_atom": 96}, {"atoms": "Si2–N5", "group": "NH₂(Si)", "length_ang": 1.95, "bond_order": 0.46, "charge": -0.94, "hydrogen_bonds_accepted": 0, "angle_from_the_leaving_atom": 96}, {"atoms": "Si2–O17", "group": "OH", "length_ang": 1.649, "bond_order": 0.76, "charge": -0.88, "hydrogen_bonds_accepted": 1, "angle_from_the_leaving_atom": 118}]}, {"point": "intermediate 7", "what": "an adduct", "molecules": "Si₄H₁₅N₃OF⁺ + HSO₄⁻ + 3 H₂O", "free_energy_at_25_C_kJ_per_mol": {"ωB97M-V": -7.7, "PBE0-D3(BJ)": -3.6, "r²SCAN-D4": -7.2, "LC-ωPBE-D3(BJ)": -10.8, "ωB97M-V in C-PCM": -11.7}, "energy_without_thermal_terms_by_ωB97M-V_kJ_per_mol": -84.6, "note": "It's the same molecule as intermediate 6, but for its conformer and any protons away from the centre, with a like group named as the one that leaves. So no saddle need be crossed between them.", "centre": "Si2", "centre's_charge": 1.8, "centre's_neighbours": [{"atoms": "Si2–N7", "group": "NH₂(Si), which leaves", "length_ang": 1.994, "bond_order": 0.44, "charge": -0.94, "hydrogen_bonds_accepted": 0}, {"atoms": "Si2–F1", "group": "F", "length_ang": 1.695, "bond_order": 0.51, "charge": -0.62, "hydrogen_bonds_accepted": 0, "angle_from_the_leaving_atom": 178}, {"atoms": "Si2–N3", "group": "NH₂(Si)", "length_ang": 1.852, "bond_order": 0.54, "charge": -0.96, "hydrogen_bonds_accepted": 0, "angle_from_the_leaving_atom": 89}, {"atoms": "Si2–N5", "group": "NH(Si)", "length_ang": 1.712, "bond_order": 0.81, "charge": -1.17, "hydrogen_bonds_accepted": 0, "angle_from_the_leaving_atom": 91}, {"atoms": "Si2–O16", "group": "OH", "length_ang": 1.66, "bond_order": 0.73, "charge": -0.86, "hydrogen_bonds_accepted": 1, "angle_from_the_leaving_atom": 86}]}, {"point": "saddle 5", "what": "Between the two ends of its descents, Si2–N7 breaks.", "unstable_mode_per_cm": "102i", "that_mode_mostly_changes": ["Si2–N7"], "free_energy_at_25_C_kJ_per_mol": {"ωB97M-V": 14.7, "PBE0-D3(BJ)": 21.2, "r²SCAN-D4": 19.0, "LC-ωPBE-D3(BJ)": 18.9, "ωB97M-V in C-PCM": 11.8}, "energy_without_thermal_terms_by_ωB97M-V_kJ_per_mol": -47.9, "centre": "Si2", "centre's_charge": 1.88, "centre's_neighbours": [{"atoms": "Si2–N7", "group": "NH₂(Si), which leaves", "length_ang": 2.623, "bond_order": 0.15, "charge": -1.0, "hydrogen_bonds_accepted": 0}, {"atoms": "Si2–F1", "group": "F", "length_ang": 1.643, "bond_order": 0.57, "charge": -0.6, "hydrogen_bonds_accepted": 0, "angle_from_the_leaving_atom": 174}, {"atoms": "Si2–N3", "group": "NH(Si)", "length_ang": 1.688, "bond_order": 0.85, "charge": -1.17, "hydrogen_bonds_accepted": 0, "angle_from_the_leaving_atom": 81}, {"atoms": "Si2–N5", "group": "NH₂(Si)", "length_ang": 1.823, "bond_order": 0.57, "charge": -0.96, "hydrogen_bonds_accepted": 0, "angle_from_the_leaving_atom": 79}, {"atoms": "Si2–O9", "group": "OH", "length_ang": 1.61, "bond_order": 0.83, "charge": -0.9, "hydrogen_bonds_accepted": 0, "angle_from_the_leaving_atom": 81}]}, {"point": "the products' complex", "molecules": "Si₃H₁₂N₂O₂F⁺ + SO₄²⁻ + SiH₆N⁺ + 2 H₂O", "free_energy_at_25_C_kJ_per_mol": {"ωB97M-V": -42.1, "PBE0-D3(BJ)": -33.6, "r²SCAN-D4": -44.8, "LC-ωPBE-D3(BJ)": -41.3, "ωB97M-V in C-PCM": -35.6}, "energy_without_thermal_terms_by_ωB97M-V_kJ_per_mol": -124.6, "centre": "Si2", "centre's_charge": 1.88, "centre's_neighbours": [{"atoms": "Si2–N7", "group": "NH₃(Si), which leaves", "length_ang": 4.592, "bond_order": 0, "charge": -0.8, "hydrogen_bonds_accepted": 0}, {"atoms": "Si2–F1", "group": "F", "length_ang": 1.64, "bond_order": 0.57, "charge": -0.58, "hydrogen_bonds_accepted": 1}, {"atoms": "Si2–N3", "group": "NH₂(Si)", "length_ang": 1.925, "bond_order": 0.49, "charge": -0.95, "hydrogen_bonds_accepted": 0}, {"atoms": "Si2–N5", "group": "NH₂(Si)", "length_ang": 1.94, "bond_order": 0.47, "charge": -0.94, "hydrogen_bonds_accepted": 0}, {"atoms": "Si2–O9", "group": "OH", "length_ang": 1.648, "bond_order": 0.74, "charge": -0.89, "hydrogen_bonds_accepted": 0}, {"atoms": "Si2–O17", "group": "OH", "length_ang": 1.649, "bond_order": 0.74, "charge": -0.9, "hydrogen_bonds_accepted": 0}]}], "another_path": {"mechanism": "associative: the centre takes a new group, and the bond breaks afterwards", "points": ["the reactants' complex", "held point 1", "intermediate 1", "saddle 1", "intermediate 2", "saddle 2", "intermediate 3", {"point": "intermediate 8", "what": "an adduct", "molecules": "Si₄H₁₆N₃SO₅F + 3 H₂O", "free_energy_at_25_C_kJ_per_mol": {"ωB97M-V": -10.1, "PBE0-D3(BJ)": 2.5, "LC-ωPBE-D3(BJ)": -15.1, "ωB97M-V in C-PCM": -12.0}, "energy_without_thermal_terms_by_ωB97M-V_kJ_per_mol": -85.8, "note": "It's the same molecule as intermediate 3, but for its conformer and any protons away from the centre, with a like group named as the one that leaves. So no saddle need be crossed between them.", "centre": "Si2", "centre's_charge": 1.77, "centre's_neighbours": [{"atoms": "Si2–N7", "group": "NH(Si), which leaves", "length_ang": 1.77, "bond_order": 0.68, "charge": -1.19, "hydrogen_bonds_accepted": 0}, {"atoms": "Si2–F1", "group": "F", "length_ang": 1.687, "bond_order": 0.52, "charge": -0.63, "hydrogen_bonds_accepted": 0, "angle_from_the_leaving_atom": 178}, {"atoms": "Si2–N3", "group": "NH₂(Si)", "length_ang": 1.949, "bond_order": 0.47, "charge": -0.94, "hydrogen_bonds_accepted": 0, "angle_from_the_leaving_atom": 95}, {"atoms": "Si2–N5", "group": "NH₂(Si)", "length_ang": 1.961, "bond_order": 0.46, "charge": -0.93, "hydrogen_bonds_accepted": 0, "angle_from_the_leaving_atom": 92}, {"atoms": "Si2–O10", "group": "O(S)", "length_ang": 1.784, "bond_order": 0.52, "charge": -0.93, "hydrogen_bonds_accepted": 0, "angle_from_the_leaving_atom": 88}, {"atoms": "Si2–O17", "group": "OH₂", "length_ang": 1.862, "bond_order": 0.43, "charge": -0.69, "hydrogen_bonds_accepted": 0, "angle_from_the_leaving_atom": 93}]}, {"point": "saddle 6", "what": "Between the two ends of its descents, Si2–O10 breaks, H35 moves from O15 to O14 and H39 moves from O17 to O15.", "unstable_mode_per_cm": "62i", "that_mode_mostly_changes": ["Si2–O10"], "free_energy_at_25_C_kJ_per_mol": {"ωB97M-V": 30.2, "PBE0-D3(BJ)": 36.5, "r²SCAN-D4": 27.1, "LC-ωPBE-D3(BJ)": 25.7, "ωB97M-V in C-PCM": 37.5}, "energy_without_thermal_terms_by_ωB97M-V_kJ_per_mol": -51.6, "centre": "Si2", "centre's_charge": 1.79, "centre's_neighbours": [{"atoms": "Si2–N7", "group": "NH(Si), which leaves", "length_ang": 1.738, "bond_order": 0.7, "hydrogen_bonds_accepted": 0}, {"atoms": "Si2–F1", "group": "F", "length_ang": 1.676, "bond_order": 0.53, "charge": -0.6, "hydrogen_bonds_accepted": 0, "angle_from_the_leaving_atom": 98}, {"atoms": "Si2–N3", "group": "NH₂(Si)", "length_ang": 1.928, "bond_order": 0.49, "charge": -0.92, "hydrogen_bonds_accepted": 0, "angle_from_the_leaving_atom": 100}, {"atoms": "Si2–N5", "group": "NH₂(Si)", "length_ang": 1.926, "bond_order": 0.49, "charge": -0.91, "hydrogen_bonds_accepted": 0, "angle_from_the_leaving_atom": 100}, {"atoms": "Si2–O10", "group": "O(S)", "length_ang": 2.4, "bond_order": 0.19, "charge": -0.98, "hydrogen_bonds_accepted": 1, "angle_from_the_leaving_atom": 175}, {"atoms": "Si2–O17", "group": "OH", "length_ang": 1.706, "bond_order": 0.64, "charge": -0.85, "hydrogen_bonds_accepted": 1, "angle_from_the_leaving_atom": 99}], "other_changing_bonds": [{"atoms": "O14–H35", "length_ang": 1.36, "bond_order": 0.29}, {"atoms": "O15–H35", "length_ang": 1.092, "bond_order": 0.54}, {"atoms": "O15–H39", "length_ang": 1.036, "bond_order": 0.64}, {"atoms": "O17–H39", "length_ang": 1.504, "bond_order": 0.19}]}, "intermediate 6", "intermediate 7", "saddle 5", "the products' complex"], "barrier_at_25_C_kJ_per_mol": {"ωB97M-V": 40.3, "PBE0-D3(BJ)": 38.3, "r²SCAN-D4": 36.0, "LC-ωPBE-D3(BJ)": 40.8, "ωB97M-V in C-PCM": 49.5}}, "other_minima": [{"point": "intermediate 9", "what": "an adduct", "molecules": "Si₄H₁₆N₃SO₅F + 3 H₂O", "free_energy_at_25_C_kJ_per_mol": {"ωB97M-V": -44.7, "PBE0-D3(BJ)": -32.1, "r²SCAN-D4": -38.0, "LC-ωPBE-D3(BJ)": -48.6, "ωB97M-V in C-PCM": -48.3}, "energy_without_thermal_terms_by_ωB97M-V_kJ_per_mol": -132.3, "centre": "Si2", "centre's_charge": 1.77, "centre's_neighbours": [{"atoms": "Si2–N7", "group": "NH₂(Si), which leaves", "length_ang": 1.971, "bond_order": 0.48, "charge": -0.93, "hydrogen_bonds_accepted": 0}, {"atoms": "Si2–F1", "group": "F", "length_ang": 1.688, "bond_order": 0.5, "charge": -0.62, "hydrogen_bonds_accepted": 0, "angle_from_the_leaving_atom": 88}, {"atoms": "Si2–N3", "group": "NH₂(Si)", "length_ang": 1.937, "bond_order": 0.48, "charge": -0.92, "hydrogen_bonds_accepted": 0, "angle_from_the_leaving_atom": 88}, {"atoms": "Si2–N5", "group": "NH₂(Si)", "length_ang": 1.948, "bond_order": 0.47, "charge": -0.92, "hydrogen_bonds_accepted": 0, "angle_from_the_leaving_atom": 86}, {"atoms": "Si2–O10", "group": "O(S)", "length_ang": 1.789, "bond_order": 0.51, "charge": -0.96, "hydrogen_bonds_accepted": 0, "angle_from_the_leaving_atom": 88}, {"atoms": "Si2–O17", "group": "OH", "length_ang": 1.697, "bond_order": 0.64, "charge": -0.92, "hydrogen_bonds_accepted": 0, "angle_from_the_leaving_atom": 179}]}], "ways_into_side_wells": [{"from": "intermediate 8", "to": "intermediate 9", "point": "saddle 7", "what": "Between the two ends of its descents, H30 moves from O9 to N7, H35 moves from O15 to O9 and H38 moves from O17 to O15.", "unstable_mode_per_cm": "484i", "that_mode_mostly_changes": ["O9–H35", "O15–H35"], "free_energy_at_25_C_kJ_per_mol": {"ωB97M-V": 7.2, "PBE0-D3(BJ)": 12.5, "r²SCAN-D4": 2.5, "LC-ωPBE-D3(BJ)": -0.5, "ωB97M-V in C-PCM": 17.3}, "energy_without_thermal_terms_by_ωB97M-V_kJ_per_mol": -70.3, "centre": "Si2", "centre's_charge": 1.76, "centre's_neighbours": [{"atoms": "Si2–N7", "group": "NH(Si), which leaves", "length_ang": 1.812, "bond_order": 0.64, "charge": -1.15, "hydrogen_bonds_accepted": 1}, {"atoms": "Si2–F1", "group": "F", "length_ang": 1.716, "bond_order": 0.47, "charge": -0.6, "hydrogen_bonds_accepted": 0, "angle_from_the_leaving_atom": 91}, {"atoms": "Si2–N3", "group": "NH₂(Si)", "length_ang": 1.986, "bond_order": 0.44, "charge": -0.91, "hydrogen_bonds_accepted": 0, "angle_from_the_leaving_atom": 94}, {"atoms": "Si2–N5", "group": "NH₂(Si)", "length_ang": 1.951, "bond_order": 0.46, "charge": -0.92, "hydrogen_bonds_accepted": 0, "angle_from_the_leaving_atom": 96}, {"atoms": "Si2–O10", "group": "O(S)", "length_ang": 1.835, "bond_order": 0.48, "charge": -0.95, "hydrogen_bonds_accepted": 0, "angle_from_the_leaving_atom": 176}, {"atoms": "Si2–O17", "group": "OH", "length_ang": 1.74, "bond_order": 0.59, "charge": -0.87, "hydrogen_bonds_accepted": 1, "angle_from_the_leaving_atom": 91}], "other_changing_bonds": [{"atoms": "O9–H35", "length_ang": 1.265, "bond_order": 0.37}, {"atoms": "O15–H35", "length_ang": 1.161, "bond_order": 0.47}, {"atoms": "O15–H38", "length_ang": 1.04, "bond_order": 0.63}, {"atoms": "O17–H38", "length_ang": 1.496, "bond_order": 0.2}]}], "net_reaction": {"about": "That bond's reaction with the neutral reagent, between separate molecules in the continuum with no explicit water, each at 1 mol/L but for water, which is pure. Against eight measured equilibria, ωB97M-V's net reactions are 28 kJ/mol (109%) too favourable for the four in which HF replaces a borate's OH, and 6 (47%) off on average for the rest.", "smiles": "F[Si](N[SiH3])(N[SiH3])N[SiH3] + O >> N[SiH3] + O[Si](F)(N[SiH3])N[SiH3]", "free_energy_at_25_C_kJ_per_mol": {"ωB97M-V": -34.7, "PBE0-D3(BJ)": -30.3, "r²SCAN-D4": -37.9, "LC-ωPBE-D3(BJ)": -27.7, "CCSD(T)": -34.3, "ωB97M-V in C-PCM": -39.2}, "energy_without_thermal_terms_by_ωB97M-V_kJ_per_mol": -17.3}, "other_saddles_or_held_points": {"about": "These are the structures' own B3LYP-D4 energies, with no thermal terms, above the reactants' complex. None is on the paths above.", "list": [{"between": ["an adduct", "an adduct"], "is_a_saddle": true, "energy_kJ_per_mol": -39.4, "changing_bonds_ang": ["O–H 1.22", "O–H 1.19"]}, {"between": ["the products' complex", "an adduct"], "is_a_saddle": true, "energy_kJ_per_mol": -15.5, "changing_bonds_ang": ["Si–N 2.86"]}, {"between": ["intermediate 7", "an adduct"], "is_a_saddle": true, "changing_bonds_ang": ["N–H 1.29", "O–H 1.23"]}, {"between": ["an adduct", "an adduct"], "is_a_saddle": true, "energy_kJ_per_mol": 0.3, "changing_bonds_ang": ["N–H 1.46", "O–H 1.10", "O–H 1.45", "O–H 1.06"]}, {"between": ["intermediate 7", "an adduct"], "is_a_saddle": true, "energy_kJ_per_mol": 0.9, "changing_bonds_ang": ["Si–O 2.81"]}, {"between": ["an adduct", "an adduct"], "is_a_saddle": true, "energy_kJ_per_mol": 1.3, "changing_bonds_ang": ["N–H 1.42", "O–H 1.13"]}, {"between": ["intermediate 9", "intermediate 3"], "is_a_saddle": true, "energy_kJ_per_mol": 6.8, "changing_bonds_ang": ["N–H 1.60", "O–H 1.05", "O–H 1.23", "O–H 1.19", "O–H 1.03", "O–H 1.53"]}, {"between": ["intermediate 8", "an adduct"], "is_a_saddle": true, "changing_bonds_ang": ["Si–O 2.82"]}, {"between": ["intermediate 9", "an adduct"], "is_a_saddle": true, "energy_kJ_per_mol": 12.1, "changing_bonds_ang": ["Si–O 2.93"]}]}, "starts_in_the_search": 9260, "doubts": ["Some of these results are doubtful; see the notes after them."], "series": ["SiF–NHSiH₃, with F or NHSiH₃ on the centre, in which what changes is the number of NHSiH₃ groups on the centre", "Si(NHSiH₃)₂F–NHSiH₃ with each etchant"], "structures_ang": {"the separate cluster": ["F 2.335 0.497 1.567", "Si 1.005 0.212 0.675", "N 0.763 -1.472 0.594", "Si -0.725 -2.318 0.884", "N 1.253 0.856 -0.883", "Si 0.947 0.055 -2.392", "N -0.323 0.971 1.425", "Si -1.495 1.994 0.653", "H 1.566 -2.056 0.354", "H -1.124 -2.294 2.315", "H -0.524 -3.727 0.468", "H -1.836 -1.725 0.099", "H 1.613 1.810 -0.951", "H 1.922 -1.033 -2.667", "H 1.054 1.072 -3.465", "H -0.410 -0.544 -2.410", "H -0.460 0.817 2.426", "H -0.924 3.302 0.241", "H -2.584 2.236 1.629", "H -2.053 1.347 -0.560"], "the reactants' complex": ["F -2.691 -0.643 0.500", "Si -1.625 -0.649 -0.710", "N -1.146 1.091 -0.769", "Si -2.176 2.226 -1.759", "N -2.474 -1.096 -2.098", "Si -1.827 -1.648 -3.623", "N -0.231 -1.530 -0.416", "Si -0.009 -3.255 -0.325", "O 3.108 1.522 3.289", "O 2.120 2.096 0.808", "S 2.446 1.201 -0.348", "O 3.815 1.436 -0.810", "O 2.290 -0.227 0.112", "O 1.463 1.434 -1.440", "O -0.401 1.858 1.807", "O 2.187 -0.785 2.593", "O -0.295 -0.521 3.114", "H -0.140 1.183 -1.114", "H -3.581 1.948 -1.408", "H -1.878 1.933 -3.172", "H -1.759 3.585 -1.366", "H -3.494 -1.037 -2.047", "H -0.450 -1.118 -3.746", "H -1.779 -3.130 -3.701", "H -2.685 -1.135 -4.716", "H 0.628 -0.995 -0.199", "H -1.326 -3.887 -0.572", "H 0.495 -3.645 1.015", "H 0.964 -3.716 -1.345", "H 2.869 1.869 2.393", "H 4.072 1.599 3.353", "H 2.605 0.047 3.013", "H -1.062 1.452 0.218", "H 0.535 2.023 1.521", "H -0.705 2.671 2.237", "H 2.248 -0.595 1.581", "H 1.180 -0.747 2.825", "H -0.845 -1.164 2.640", "H -0.449 0.349 2.665"], "held point 1": ["F 2.606 -3.173 -0.694", "Si 1.548 -2.014 -0.282", "N 1.428 -1.012 -1.631", "Si 1.903 -1.280 -3.285", "N 0.194 -2.797 0.335", "Si -1.507 -2.463 0.148", "N 2.548 -1.198 1.001", "Si 3.757 0.058 0.433", "O -3.147 2.570 -0.428", "O 0.245 2.352 1.568", "S -0.034 0.912 1.794", "O -0.035 0.195 0.480", "O 1.044 0.316 2.632", "O -1.339 0.746 2.473", "O -3.766 0.856 1.361", "O -1.660 4.126 0.950", "O -1.316 1.257 -1.630", "H -2.083 4.439 1.766", "H 0.960 -0.542 -4.157", "H 1.849 -2.731 -3.580", "H 3.281 -0.795 -3.555", "H 0.402 -3.642 0.874", "H -1.720 -1.635 -1.056", "H -2.116 -1.817 1.332", "H -2.183 -3.774 -0.039", "H 1.922 -0.696 1.707", "H 4.548 -0.563 -0.645", "H 2.970 1.213 -0.026", "H 4.580 0.371 1.617", "H -2.602 3.253 0.123", "H -0.958 3.481 1.240", "H 3.039 -1.920 1.550", "H 0.953 -0.126 -1.457", "H -2.862 0.749 1.766", "H -3.995 -0.013 0.999", "H -0.855 0.862 -0.841", "H -3.481 1.877 0.260", "H -2.448 2.059 -0.988", "H -1.672 0.497 -2.117"], "intermediate 1": ["F 1.454 -2.097 -0.265", "Si -0.075 -1.404 0.067", "N 0.002 -0.433 -1.344", "Si 1.257 -0.414 -2.532", "N -0.816 -2.936 0.314", "Si -2.469 -3.303 0.675", "N 0.677 -0.680 1.624", "Si 0.710 -1.786 3.062", "O 2.972 0.895 0.785", "O -3.398 0.717 1.556", "S -2.222 0.768 0.705", "O -1.685 -0.675 0.608", "O -2.523 1.219 -0.659", "O -1.133 1.573 1.317", "O 0.950 3.482 -1.915", "O -1.498 2.766 -2.675", "O 1.068 2.659 0.450", "H -1.864 2.252 -1.919", "H 0.846 0.553 -3.582", "H 1.476 -1.732 -3.181", "H 2.567 0.034 -1.989", "H -0.217 -3.740 0.135", "H -2.904 -2.847 2.018", "H -2.569 -4.789 0.655", "H -3.431 -2.778 -0.326", "H 1.635 -0.347 1.406", "H -0.690 -2.046 3.438", "H 1.434 -3.006 2.667", "H 1.427 -1.055 4.127", "H 3.696 1.193 1.359", "H 3.391 0.633 -0.052", "H 0.157 0.182 1.865", "H -0.801 0.161 -1.547", "H 1.591 3.055 -2.504", "H 0.046 3.228 -2.260", "H 1.811 1.982 0.562", "H -2.098 3.519 -2.786", "H 0.191 2.223 0.697", "H 1.035 2.972 -0.554"], "saddle 1": ["F 1.633 -1.478 0.208", "Si -0.041 -1.163 0.246", "N 0.114 -0.256 -1.287", "Si 1.102 -0.972 -2.591", "N -0.437 -2.815 0.436", "Si -2.009 -3.549 0.514", "N 0.232 -0.130 1.760", "Si 0.127 -1.030 3.337", "O 1.923 2.956 -3.172", "O -4.040 0.034 0.665", "S -2.705 0.456 0.281", "O -1.814 -0.817 0.375", "O -2.608 0.946 -1.093", "O -2.119 1.420 1.243", "O 2.639 1.389 1.505", "O 1.174 1.993 -0.835", "O -0.599 3.480 0.343", "H 0.669 0.935 -1.035", "H 0.548 -0.451 -3.861", "H 1.014 -2.448 -2.567", "H 2.502 -0.530 -2.432", "H 0.352 -3.458 0.439", "H -2.838 -3.291 -0.689", "H -2.785 -3.157 1.714", "H -1.763 -5.014 0.590", "H 1.162 0.352 1.709", "H 0.397 -0.035 4.394", "H -1.239 -1.575 3.431", "H 1.157 -2.083 3.300", "H 1.341 2.620 -3.873", "H 2.809 2.645 -3.418", "H -0.480 0.627 1.775", "H -0.807 0.034 -1.643", "H 2.354 1.679 0.614", "H 3.430 0.850 1.352", "H 0.481 2.612 -0.421", "H 1.465 2.387 -1.713", "H -1.234 2.792 0.660", "H -1.106 4.042 -0.263"], "intermediate 2": ["F 1.715 -1.407 -0.281", "Si 0.037 -1.188 -0.219", "N 0.182 -0.241 -1.796", "Si 1.087 -1.048 -3.161", "N -0.286 -2.854 -0.102", "Si -1.829 -3.658 -0.081", "N 0.254 -0.146 1.285", "Si 0.108 -1.037 2.871", "O 0.955 3.231 2.533", "O -3.988 -0.107 0.031", "S -2.653 0.352 -0.295", "O -1.727 -0.902 -0.156", "O -2.500 0.823 -1.673", "O -2.128 1.333 0.678", "O 2.629 1.384 1.165", "O 1.511 2.129 -1.204", "O -0.476 3.415 0.095", "H 0.700 0.662 -1.592", "H 0.509 -0.492 -4.400", "H 0.855 -2.499 -3.054", "H 2.507 -0.686 -3.009", "H 0.531 -3.464 -0.100", "H -2.631 -3.401 -1.301", "H -2.645 -3.317 1.107", "H -1.520 -5.111 -0.029", "H 1.185 0.340 1.266", "H 0.309 -0.023 3.923", "H -1.245 -1.619 2.906", "H 1.168 -2.060 2.873", "H 1.644 2.614 2.217", "H 0.416 3.392 1.730", "H -0.464 0.606 1.279", "H -0.752 0.078 -2.114", "H 2.449 1.679 0.241", "H 3.510 0.981 1.159", "H 0.795 2.702 -0.822", "H 1.891 2.623 -1.947", "H -1.166 2.722 0.227", "H -0.936 4.194 -0.251"], "saddle 2": ["F -1.545 -1.157 0.542", "Si -0.545 -0.548 -0.674", "N -1.693 -0.397 -1.921", "Si -1.420 0.140 -3.551", "N -0.519 1.047 0.320", "Si -2.005 2.094 0.135", "N 0.241 -2.258 -0.680", "Si -0.842 -3.714 -0.496", "O 2.182 2.797 1.861", "O 0.801 0.003 -1.644", "S 2.153 0.805 -1.546", "O 3.085 -0.033 -0.796", "O 2.544 1.042 -2.920", "O 1.821 2.044 -0.817", "O 1.602 -1.013 1.367", "O 1.054 0.808 3.351", "O -1.494 -0.469 3.417", "H 0.838 -2.348 -1.512", "H -0.482 -0.739 -4.292", "H -0.892 1.524 -3.597", "H -2.739 0.106 -4.230", "H -0.373 0.847 1.317", "H -1.935 2.675 -1.216", "H -3.191 1.249 0.344", "H -1.879 3.129 1.181", "H 0.900 -2.218 0.123", "H -0.094 -4.837 -1.099", "H -2.088 -3.444 -1.233", "H -1.056 -3.920 0.946", "H 3.110 2.951 2.093", "H 2.195 2.516 0.921", "H -2.633 -0.735 -1.718", "H 0.304 1.618 0.040", "H 1.452 -0.421 2.140", "H 2.323 -0.609 0.846", "H 1.456 1.576 2.867", "H 1.548 0.733 4.181", "H -0.633 -0.003 3.431", "H -1.551 -0.843 2.522"], "intermediate 3": ["F -1.325 -1.157 0.753", "Si -0.275 -0.509 -0.402", "N -1.517 -0.347 -1.644", "Si -1.309 0.077 -3.301", "N -0.580 1.254 0.352", "Si -2.142 2.053 -0.091", "N 0.239 -2.318 -0.963", "Si -0.742 -3.702 -0.328", "O 2.234 2.625 2.041", "O 0.933 0.135 -1.539", "S 2.286 0.902 -1.396", "O 3.143 0.050 -0.552", "O 2.787 1.079 -2.742", "O 1.966 2.170 -0.717", "O 1.087 -0.755 0.881", "O 1.130 0.444 3.165", "O -1.657 -0.079 3.393", "H 0.209 -2.326 -1.990", "H -0.396 -0.841 -4.040", "H -0.794 1.455 -3.490", "H -2.647 -0.008 -3.947", "H -0.520 1.230 1.377", "H -2.065 2.544 -1.476", "H -3.260 1.129 0.161", "H -2.241 3.209 0.834", "H 1.229 -2.486 -0.739", "H -0.251 -4.912 -1.024", "H -2.154 -3.450 -0.665", "H -0.494 -3.803 1.121", "H 3.160 2.795 2.269", "H 2.232 2.459 1.073", "H -2.411 -0.785 -1.426", "H 0.205 1.864 0.067", "H 1.053 -0.348 1.815", "H 2.003 -0.580 0.531", "H 1.578 1.277 2.849", "H 1.734 0.033 3.803", "H -0.711 0.162 3.447", "H -1.719 -0.542 2.540"], "saddle 3": ["F -1.547 -0.621 2.186", "Si -0.693 0.170 0.936", "N 0.359 0.920 -0.545", "Si 0.649 2.702 -0.404", "N -1.430 1.772 1.222", "Si -3.012 2.296 0.797", "N 0.012 -1.635 0.488", "Si -0.549 -2.999 1.520", "O 3.196 -1.490 -0.819", "O -3.590 -0.935 -1.942", "S -2.197 -0.582 -1.726", "O -2.068 -0.245 -0.218", "O -1.275 -1.715 -1.992", "O -1.765 0.603 -2.480", "O 1.430 -1.292 -2.729", "O 3.152 -0.001 1.095", "O 0.724 0.423 1.930", "H -0.166 0.812 -1.430", "H 1.045 3.113 0.950", "H 1.810 2.928 -1.307", "H -0.502 3.437 -0.955", "H -1.071 2.229 2.059", "H -4.119 1.406 1.249", "H -3.231 3.618 1.449", "H -3.181 2.488 -0.664", "H 1.034 -1.621 0.497", "H -0.111 -2.788 2.911", "H -2.006 -3.155 1.372", "H 0.125 -4.206 0.981", "H 4.062 -1.443 -1.257", "H 2.481 -1.363 -1.534", "H -0.253 -1.861 -0.487", "H 1.243 0.430 -0.707", "H 0.477 -1.432 -2.529", "H 1.468 -0.430 -3.172", "H 3.158 -0.738 0.062", "H 3.528 0.869 0.884", "H 2.214 0.169 1.454", "H 0.603 0.169 2.855"], "intermediate 4": ["F 0.807 -0.441 1.092", "Si -0.452 -0.674 -0.035", "N -1.647 -0.862 -1.343", "Si -1.543 -0.342 -2.977", "N -1.064 1.127 0.486", "Si -2.763 1.578 0.140", "N 0.481 -2.391 -0.462", "Si -0.463 -3.663 -1.313", "O 2.050 2.383 1.943", "O 0.608 0.091 -1.350", "S 1.808 1.047 -1.391", "O 2.984 0.353 -0.850", "O 1.976 1.429 -2.785", "O 1.446 2.224 -0.551", "O -1.463 -1.445 1.119", "O 3.806 0.545 1.756", "O -0.076 1.686 3.279", "H 1.318 -2.158 -1.008", "H -0.469 -0.995 -3.771", "H -1.376 1.125 -3.152", "H -2.837 -0.709 -3.623", "H -0.874 1.230 1.495", "H -3.666 0.474 0.511", "H -3.063 2.760 0.984", "H -2.887 1.953 -1.280", "H 0.846 -2.757 0.425", "H -1.791 -3.798 -0.690", "H 0.290 -4.930 -1.141", "H -0.531 -3.329 -2.745", "H 2.767 1.645 2.024", "H 1.777 2.345 0.957", "H -2.517 -1.319 -1.080", "H -0.420 1.806 0.053", "H 3.542 0.349 0.823", "H -1.070 -1.493 2.001", "H 1.241 2.110 2.494", "H 3.608 -0.262 2.258", "H 0.056 0.921 3.863", "H -0.438 2.385 3.847"], "intermediate 5": ["F -0.912 2.419 0.429", "Si -0.623 0.746 0.224", "N -2.280 0.348 1.206", "Si -3.560 1.616 1.244", "N 1.129 1.121 -0.624", "Si 1.592 2.849 -0.828", "N -1.453 0.741 -1.345", "Si -1.485 -0.425 -2.600", "O 3.386 -0.820 0.260", "O -0.195 -0.996 0.045", "S -0.618 -2.411 0.507", "O -0.067 -3.314 -0.506", "O -2.075 -2.462 0.584", "O 0.004 -2.635 1.828", "O 1.909 -0.944 2.353", "O 2.373 -2.535 -1.549", "O 0.220 0.748 1.787", "H -2.652 -0.534 0.823", "H -4.798 0.959 1.722", "H -3.764 2.154 -0.111", "H -3.132 2.649 2.206", "H 1.115 0.672 -1.547", "H 0.590 3.504 -1.688", "H 1.697 3.461 0.509", "H 2.916 2.862 -1.494", "H -1.866 1.636 -1.599", "H -2.150 0.195 -3.778", "H -2.230 -1.668 -2.269", "H -0.122 -0.855 -3.028", "H 4.343 -0.942 0.354", "H 3.078 -1.491 -0.410", "H -2.026 0.114 2.174", "H 1.877 0.626 -0.117", "H 2.565 -0.943 1.565", "H 1.302 -1.735 2.215", "H 1.509 -2.857 -1.199", "H 2.897 -3.335 -1.705", "H 0.277 1.616 2.210", "H 1.230 -0.137 2.152"], "saddle 4": ["F -0.810 0.352 -1.842", "Si -0.605 0.651 -0.209", "N -2.419 0.088 0.065", "Si -3.502 -0.036 -1.377", "N 1.284 0.646 -0.566", "Si 1.912 2.110 -1.440", "N -0.858 2.374 -0.243", "Si -0.831 3.475 1.084", "O 3.502 -1.436 0.832", "O -0.275 -1.700 -0.331", "S -0.857 -2.898 0.378", "O -0.986 -4.009 -0.567", "O -2.164 -2.509 0.956", "O 0.083 -3.282 1.483", "O 1.434 -1.352 2.344", "O 2.159 -2.060 -1.449", "O -0.224 0.448 1.452", "H -2.421 -0.853 0.528", "H -3.457 1.237 -2.119", "H -4.862 -0.262 -0.838", "H -3.071 -1.193 -2.179", "H 1.554 -0.193 -1.101", "H 1.028 2.417 -2.576", "H 2.032 3.212 -0.473", "H 3.253 1.713 -1.927", "H -1.238 2.753 -1.110", "H -1.154 4.826 0.561", "H 0.499 3.525 1.744", "H -1.824 3.134 2.141", "H 4.135 -2.108 1.130", "H 3.140 -1.767 -0.029", "H -2.843 0.726 0.750", "H 1.809 0.559 0.312", "H 2.289 -1.352 1.768", "H 0.891 -2.189 2.036", "H 2.281 -2.697 -2.168", "H 1.224 -2.145 -1.144", "H -0.962 0.371 2.075", "H 0.855 -0.575 2.046"], "intermediate 6": ["F 0.135 0.255 -1.722", "Si -0.131 0.856 -0.215", "N -1.964 0.168 -0.468", "Si -2.757 0.366 -2.079", "N 1.796 1.143 -0.150", "Si 2.471 2.463 -1.181", "N -0.562 2.520 -0.180", "Si -0.397 3.628 1.144", "O -1.926 -1.307 2.460", "O 0.294 -2.896 -1.227", "S -0.638 -3.571 -0.324", "O -1.104 -4.859 -0.806", "O -1.744 -2.684 0.079", "O 0.164 -3.921 0.997", "O 1.630 -2.006 1.918", "O 2.669 -1.413 -1.139", "O 0.015 0.070 1.228", "H -1.919 -0.853 -0.274", "H -2.386 1.696 -2.603", "H -4.218 0.277 -1.871", "H -2.274 -0.726 -2.942", "H 2.227 0.231 -0.420", "H 1.744 2.475 -2.463", "H 2.316 3.731 -0.444", "H 3.903 2.159 -1.391", "H -1.247 2.816 -0.879", "H -0.231 5.008 0.626", "H 0.799 3.230 1.923", "H -1.572 3.618 2.055", "H -1.544 -1.743 3.237", "H -1.936 -1.992 1.757", "H -2.560 0.554 0.276", "H 2.079 1.288 0.827", "H 2.458 -1.988 1.414", "H 0.734 -3.139 1.339", "H 3.392 -1.939 -0.768", "H 1.878 -1.992 -1.095", "H -0.759 -0.352 1.691", "H 1.163 -1.171 1.670"], "intermediate 7": ["F 1.381 0.782 -1.294", "Si 0.526 -0.560 -0.707", "N -1.050 0.194 -1.321", "Si -1.531 -0.174 -3.037", "N 1.339 -1.600 -1.798", "Si 2.652 -1.169 -2.857", "N -0.522 -2.098 0.009", "Si 0.347 -3.197 1.166", "O 2.221 1.939 1.566", "O -2.032 1.977 1.856", "S -2.263 0.581 2.258", "O -2.567 -0.270 1.101", "O -0.885 0.051 2.849", "O -3.194 0.445 3.356", "O -1.061 2.904 -0.608", "O 0.839 -0.195 0.881", "O 0.218 3.431 2.663", "H -1.829 -0.027 -0.673", "H -1.718 -1.634 -3.119", "H -0.437 0.308 -3.897", "H -2.791 0.558 -3.275", "H 1.095 -2.588 -1.830", "H 3.065 -2.424 -3.533", "H 2.255 -0.185 -3.893", "H 3.819 -0.624 -2.120", "H -1.352 -1.717 0.495", "H -0.259 -4.537 1.018", "H 1.772 -3.222 0.790", "H 0.134 -2.662 2.521", "H 1.535 2.497 2.017", "H 2.868 1.723 2.254", "H -1.405 2.654 0.277", "H -0.913 -2.651 -0.764", "H -0.956 1.238 -1.208", "H -0.174 3.257 -0.436", "H 1.418 0.605 1.072", "H -0.197 -0.047 2.117", "H -0.604 2.929 2.474", "H 0.254 3.504 3.628"], "saddle 5": ["F 2.328 -1.560 -0.054", "Si 0.837 -1.137 -0.600", "N 0.434 -2.573 -1.390", "Si 1.445 -3.982 -1.621", "N 0.117 -0.912 1.060", "Si -0.634 -2.370 1.873", "N -1.643 -0.555 -1.222", "Si -1.711 0.077 -2.860", "O 1.080 0.253 -1.377", "O -2.450 3.200 2.522", "S -1.309 2.505 1.966", "O -0.449 2.091 3.235", "O -0.438 3.358 1.141", "O -1.658 1.261 1.268", "O 1.780 0.903 2.483", "O 1.893 2.279 0.127", "O -1.021 4.202 -1.485", "H -0.482 -2.645 -1.827", "H 2.687 -3.650 -2.361", "H 0.640 -4.943 -2.410", "H 1.825 -4.597 -0.327", "H 0.870 -0.526 1.674", "H -1.825 -2.722 1.081", "H 0.393 -3.425 1.865", "H -0.975 -1.923 3.237", "H -1.918 0.155 -0.535", "H -1.239 1.478 -2.837", "H -3.092 0.047 -3.410", "H -0.848 -0.747 -3.737", "H -2.248 -1.365 -1.063", "H -0.584 -0.135 1.064", "H -0.857 3.884 -0.574", "H 0.424 1.645 2.978", "H 2.108 1.413 1.704", "H 2.509 0.856 3.120", "H 1.418 1.047 -0.872", "H 2.518 2.933 -0.221", "H 1.092 2.780 0.408", "H -1.018 3.397 -2.024"], "the products' complex": ["F -0.823 1.433 -1.036", "Si 0.817 1.396 -1.026", "N 0.736 0.234 -2.558", "Si 2.240 -0.633 -3.073", "N 0.748 2.505 0.564", "Si 0.121 4.195 0.387", "N 0.169 -1.920 2.084", "Si -1.094 -2.928 2.931", "O 1.630 0.190 -0.252", "O -2.098 -2.462 0.066", "S -1.153 -2.741 -1.060", "O -1.250 -1.642 -2.063", "O 0.233 -2.774 -0.499", "O -1.478 -4.035 -1.689", "O -0.758 0.759 2.258", "O -2.769 0.083 0.608", "O 1.559 2.644 -1.807", "H 0.004 -0.494 -2.341", "H 2.064 -0.973 -4.501", "H 3.376 0.294 -2.899", "H 2.382 -1.847 -2.255", "H 1.691 2.559 0.971", "H -0.916 4.206 -0.659", "H -0.451 4.578 1.697", "H 1.268 5.054 0.043", "H 1.107 -2.049 2.483", "H -2.371 -2.204 2.860", "H -1.109 -4.253 2.290", "H -0.620 -3.022 4.329", "H 1.897 0.281 0.673", "H -2.431 0.595 -0.145", "H 0.233 -2.177 1.055", "H 0.341 0.748 -3.356", "H 0.184 1.980 1.271", "H -1.067 1.025 3.137", "H -1.577 0.551 1.729", "H -2.530 -0.857 0.388", "H 1.750 2.598 -2.755", "H -0.058 -0.900 2.153"], "intermediate 8": ["F 0.367 -1.059 1.459", "Si 0.153 -0.063 0.114", "N 2.090 0.150 0.102", "Si 2.862 0.898 -1.338", "N 0.359 -1.679 -0.978", "Si -1.005 -2.864 -1.066", "N -0.130 0.953 -1.308", "Si -0.592 2.615 -1.307", "O -2.363 -0.458 2.801", "O -0.053 1.395 1.123", "S 0.460 1.875 2.514", "O 1.896 1.567 2.567", "O 0.183 3.305 2.547", "O -0.295 1.138 3.540", "O -3.546 0.617 -1.142", "O 2.817 -2.715 0.195", "O -1.651 -0.482 0.311", "H 2.304 0.700 0.956", "H 2.533 2.331 -1.397", "H 4.324 0.735 -1.141", "H 2.449 0.150 -2.540", "H 0.631 -1.429 -1.937", "H -2.124 -2.248 -1.800", "H -1.354 -3.293 0.298", "H -0.473 -4.013 -1.836", "H -0.297 0.492 -2.201", "H 0.440 3.521 -0.750", "H -1.866 2.909 -0.594", "H -0.797 2.992 -2.733", "H -1.660 0.151 3.142", "H -3.200 0.010 2.945", "H 2.525 -0.771 0.282", "H 1.186 -2.188 -0.609", "H -4.377 0.137 -1.001", "H -3.740 1.533 -0.884", "H 2.767 -3.254 0.999", "H 3.500 -3.134 -0.351", "H -2.335 -0.006 -0.249", "H -1.989 -0.516 1.269"], "saddle 6": ["F -0.030 0.548 -2.035", "Si -0.102 0.622 -0.363", "N -1.941 0.060 -0.502", "Si -2.742 0.152 -2.121", "N 1.822 0.554 -0.423", "Si 2.634 2.113 -0.875", "N -0.331 2.337 -0.207", "Si -0.577 3.219 1.255", "O -2.089 -0.981 2.599", "O 0.194 -1.726 -0.767", "S -0.385 -2.969 -0.161", "O -0.457 -4.036 -1.155", "O -1.722 -2.637 0.392", "O 0.518 -3.403 0.968", "O 1.414 -1.584 2.342", "O 2.400 -1.644 -2.354", "O -0.031 0.202 1.289", "H -2.023 -0.920 -0.161", "H -2.563 1.511 -2.663", "H -4.178 -0.110 -1.871", "H -2.174 -0.903 -2.976", "H 2.123 -0.177 -1.095", "H 1.993 2.655 -2.083", "H 2.572 3.022 0.282", "H 4.041 1.747 -1.159", "H -0.513 2.854 -1.066", "H -0.801 4.641 0.890", "H 0.594 3.145 2.165", "H -1.759 2.746 2.026", "H -1.748 -1.305 3.446", "H -2.008 -1.739 1.979", "H -2.483 0.615 0.174", "H 2.208 0.247 0.477", "H 2.364 -1.460 2.171", "H 1.056 -2.423 1.742", "H 3.085 -2.243 -2.021", "H 1.584 -1.891 -1.862", "H -0.854 -0.070 1.772", "H 0.907 -0.772 1.948"], "intermediate 9": ["F -0.804 -0.648 2.161", "Si -0.180 -0.460 0.604", "N -1.984 -0.390 -0.096", "Si -2.859 -1.976 -0.176", "N 1.616 -0.360 1.351", "Si 2.629 -1.853 1.215", "N -0.273 1.489 0.886", "Si -0.724 2.114 2.518", "O 2.453 2.070 -0.074", "O 0.575 -0.139 -0.986", "S 0.358 0.423 -2.409", "O 1.201 1.615 -2.515", "O 0.766 -0.640 -3.327", "O -1.074 0.746 -2.541", "O 0.625 -3.142 -2.111", "O -2.028 2.870 -1.007", "O -0.089 -2.141 0.385", "H -1.949 0.019 -1.049", "H -2.281 -2.776 -1.267", "H -4.258 -1.615 -0.512", "H -2.822 -2.632 1.141", "H 2.126 0.431 0.920", "H 2.703 -2.261 -0.196", "H 2.078 -2.887 2.108", "H 3.975 -1.451 1.690", "H -0.915 1.947 0.206", "H 0.230 1.579 3.508", "H -0.605 3.588 2.442", "H -2.121 1.729 2.793", "H 2.137 2.029 -1.004", "H 2.818 2.958 0.049", "H -2.560 0.268 0.443", "H 1.547 -0.114 2.347", "H 0.651 1.881 0.622", "H 1.525 -3.494 -2.041", "H 0.723 -2.305 -2.617", "H -1.643 3.729 -1.237", "H 0.179 -2.468 -0.502", "H -1.745 2.264 -1.723"], "saddle 7": ["F -0.293 -1.849 -0.455", "Si -0.461 -0.393 0.437", "N -2.240 -1.050 1.027", "Si -2.621 -2.808 0.850", "N 1.413 -0.010 0.052", "Si 2.451 -1.319 -0.623", "N -1.119 0.450 -1.026", "Si -1.411 -0.319 -2.554", "O 0.190 2.821 -1.636", "O 0.164 -1.368 1.860", "S 0.830 -0.944 3.197", "O -0.112 -0.024 3.865", "O 2.087 -0.262 2.852", "O 1.039 -2.178 3.945", "O 0.331 3.283 0.733", "O 2.564 1.723 -2.280", "O -0.654 1.047 1.395", "H -2.342 -0.786 2.015", "H -1.537 -3.607 1.443", "H -3.881 -3.036 1.596", "H -2.828 -3.090 -0.581", "H 1.517 0.806 -0.560", "H 2.341 -2.516 0.227", "H 2.051 -1.574 -2.017", "H 3.841 -0.810 -0.580", "H -1.878 1.086 -0.768", "H -2.011 0.700 -3.458", "H -0.136 -0.776 -3.155", "H -2.348 -1.473 -2.517", "H -0.278 1.936 -1.514", "H 1.094 2.569 -1.960", "H -2.961 -0.499 0.546", "H 1.828 0.268 0.958", "H -0.270 4.000 0.997", "H 0.294 3.158 -0.421", "H 3.397 2.204 -2.151", "H 2.629 1.341 -3.170", "H -0.080 2.389 1.069", "H -0.598 0.908 2.364"]}, "notes_on_the_results": {"doubts": ["A side branch leads to intermediate 9, with another of the molecules bound to the centre. By our calculation of a like case, in which that molecule is the etchant, breaking the named bond from there, or one like it, is easier than returning to the path. That rival reaction may well be the main one, and the barrier leaves its branch out."]}, "run_times": ["search by a learned potential (OrbMol-v2) plus a model of solvation (39 atoms): 1,204 s on 32 vCPUs (AMD EPYC).", "convergence of saddles, with the descents to their ends, by B3LYP-D4 in C-PCM water, in PySCF, 18 runs (39 atoms): 650 to 3,608 s each on 16 vCPUs (AMD EPYC, Intel Xeon).", "relaxation of the lowest candidates by B3LYP-D4 in C-PCM water, in PySCF, 13 runs (39 atoms): 356 to 1,336 s each on 16 vCPUs (AMD EPYC, Intel Xeon).", "vibrations by B3LYP-D4 in C-PCM water, in PySCF, 42 runs (39 atoms): 990 to 1,616 s each on 32 vCPUs (AMD EPYC, Intel Xeon).", "def2-TZVPD single points in PySCF, in four functionals in SMD water, and in ωB97M-V also in C-PCM and a vacuum, 27 runs (39 atoms): 751 to 1,556 s each on 16 vCPUs (AMD EPYC, Intel Xeon).", "search by a learned potential (OrbMol-v2) plus a model of solvation, 6 runs (16 to 39 atoms): 163 to 1,288 s each on 16 vCPUs (AMD EPYC, Intel Xeon).", "relaxed scan of a bond by B3LYP-D4 in C-PCM water, in PySCF (39 atoms): 1,250 s on 16 vCPUs (Intel Xeon).", "relaxation of the lowest candidates by B3LYP-D4 in C-PCM water, in PySCF, 6 runs (19 to 20 atoms): 45 to 279 s each on 8 vCPUs (AMD EPYC, Intel Xeon).", "vibrations by B3LYP-D4 in C-PCM water, in PySCF, 4 runs (16 to 20 atoms): 175 to 289 s each on 16 vCPUs (AMD EPYC).", "def2-TZVPD single points in PySCF, in four functionals in SMD water, and in ωB97M-V also in C-PCM and a vacuum, 6 runs (3 to 20 atoms): 18 to 409 s each on 4 vCPUs (AMD EPYC, Intel Xeon).", "search by a learned potential (OrbMol-v2) plus a model of solvation, 2 runs (3 to 7 atoms): 10 to 22 s each on 4 vCPUs (AMD EPYC).", "relaxation of the lowest candidates by B3LYP-D4 in C-PCM water, in PySCF, 3 runs (3 to 16 atoms): 17 to 262 s each on 4 vCPUs (AMD EPYC, Intel Xeon).", "vibrations by B3LYP-D4 in C-PCM water, in PySCF, 2 runs (3 to 7 atoms): 7 to 32 s each on 4 vCPUs (AMD EPYC)."]}